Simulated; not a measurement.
{"formula": "La4Pd2In5", "space_group": "P2/m", "property": "optical response and colour of a metal", "method": {"name": "r²SCAN", "program": "dft", "known_error": "In our tests on 21 metals, its reflectance near 633 nm missed the measured one by 4 percentage points in the median, but by 19 to 28 in copper, TiN and AuAl₂, and in an earlier test by 38 in VN."}, "notes": ["The spectrum is that of independent particles, without local fields or spin–orbit coupling. The free electrons' damping isn't calculated, but taken as 0.1 eV. The transitions between bands are smeared by 0.1 eV, and their lifetimes, which would smooth peaks and dips, are left out.", "A reflectance is a flat surface's at normal incidence, and the colour is that of its mirror reflection in daylight. They and ε are means over polarisations. The film is free-standing and has that mean ε, and the sunlight is AM1.5G. The sphere is far smaller than the wavelength, and a value for a range is a mean over photon energy. The dip is the lowest clear local minimum from 390 to 750 nm, and its place is only rough.", "r²SCAN misplaces the f levels of La, so the transitions from or to them are unreliable.", "The lowest plasmon is taken as the first energy at which ε₁ rises through zero with an ε₂ under 2, or under 5 if that zero is sharp. The strongest peak of energy loss can lie far higher. Over 8 eV ε₁ often grazes zero, so the plasmon can be many eV wide, and another zero could have counted. Its energy hasn't been tested against measurement."], "values": {"unscreened_plasma_energy_of_free_electrons_eV": 3.2, "least_unscreened_plasma_energy_over_polarisations_eV": 2.64, "polarisation_of_plasmon_and_onset": "in the direction in which the crystal conducts best", "lowest_plasmon_eV": 11.53, "interband_onset_eV": null, "reflectance_percent": {"450 nm": 47, "550 nm": 53, "633 nm": 57, "650 nm": 58}, "permittivity_at_633_nm": {"ε1": -4.8, "ε2": 16}, "dip_in_reflectance": {"wavelength_nm": 390, "reflectance_percent": 44}, "interband_ε2": {"0.5 eV": 79, "0.75 eV": 48, "1 eV": 37, "1.25 eV": 27, "1.5 eV": 22, "2 eV": 16, "3 eV": 11, "5 eV": 7.6}, "plasmonic_quality_−ε1/ε2_at_633_nm": 0.3, "colour_CIELAB": {"L*": 78, "a*": 1, "b*": 6, "C*": 6}, "sunlight_absorbed_by_an_opaque_piece_percent": 40, "daylight_through_a_10_nm_film_percent": 30, "width_of_hyperbolic_range_eV": 0.0, "absorption_of_a_small_sphere_in_water_um2_per_um3": {"400 to 700 nm": 20, "700 to 1350 nm": 5.7}, "mean_interband_ε2_from_800_to_2500_nm": 39}, "structure": {"cell": {"a": 7.924, "b": 3.813, "c": 10.051, "beta": 94.54}, "sites": [["La", "2m", 0.2599, 0, 0.5549], ["La", "2m", 0.3314, 0, 0.1378], ["Pd", "2n", 0.4312, 0.5, 0.3622], ["In", "1b", 0, 0.5, 0], ["In", "2n", 0.0499, 0.5, 0.307], ["In", "2n", 0.3086, 0.5, 0.842]], "relaxed_in": "r²SCAN", "starting_structure": "a calculated one from the Alexandria database"}, "ground_state": {"method": "r²SCAN", "program": "dft", "energy_above_hull_meV_per_atom": 91, "magnetic_order": "none"}, "notes_on_the_results": {"notes": ["The free electrons' plasma energy is 3.20 eV (3.9 along b, 2.9 at 37° from a and 2.6 at 42° from c). The plasmon is given for light polarised in the direction in which the crystal conducts best. That polarisation's ε₁ first rises through zero at 2.42 eV, but with an ε₂ of 11 that is too damped to count as a plasmon. The lowest zero that is sharp, or has little loss, is the plasmon at 11.53 eV.", "For light polarised in the direction in which the crystal conducts best, the ε₂ of the transitions between bands is already over 1 at 0.3 eV, the lowest energy that is looked at, so no onset is given. A clear window, in which it stays under 1 just above the plasmon, is looked for only where the plasmon lies under 5 eV.", "At 633 nm, depending on the polarisation, the reflectance runs from 55 to 60%, a contrast of 6 points by the unrounded values.", "The absorption of a small sphere of it in water has no strong, clear peak between 0.5 and 5 eV, but rises to 72 μm² per μm³ by 5 eV. The sphere's plasmon needs ε₁ near −3.5 and a small ε₂.", "From 3.08 eV to 3.33 eV, ε₁ is negative for one polarisation and positive for another, and that is the widest of several such stretches. But to count as hyperbolic it has to be larger in size than ε₂ in both, and no such range is 0.05 eV wide. Within that stretch it comes nearest at 3.20 eV, where ε is −0.97 + 11i nearly perpendicular to the ab plane and 0.56 + 11i along b."]}, "run_times": {"this_property": ["r²SCAN single point with independent-particle optics (11 atoms, 216 k-points, 216 bands, k·p interpolation between the k-points): 85 s on 16 vCPUs (AMD EPYC)."]}}